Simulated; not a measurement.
{"formula": "Na2UPuBr8", "space_group": "P2/m", "property": "Bader charges", "method": {"name": "r²SCAN+U (U = 1 eV on uranium and 1 eV on Pu), with Bader's analysis of the density", "program": "our DFT code", "known_error": "In our tests on over 100 crystals, our DFT code's and VASP's mean charges of an element differed by 0.01 e in the median, and by about 0.3 e at most, in perchlorates, where our DFT code's match a calculation with all the electrons."}, "notes": ["Sites are numbered by element in the order of the structure's list, and are given only where an element's atoms differ by 0.05 e or more.", "A Bader charge is not an oxidation state: in a salt it's usually smaller, and in an alloy it also counts how the atoms share the space.", "Our own script averages the atoms' charges, and gives any maximum of the density on a bond between two like atoms of a non-metal or metalloid to those atoms.", "The values leave out spin–orbit coupling.", "The remaining notes are on the crystal's structure and ground state.", "The ground state's moments on uranium and plutonium are the spins alone, without the orbital moments that spin–orbit coupling brings. The real moments on uranium and plutonium, and their order, may be quite different, or they may vanish.", "In our tests on UO₂, CeO₂ and CeF₃, the gap in r²SCAN+U was about 1 to 3 eV too narrow (against the measured gaps in Chen and Kaltsoyannis, J. Phys. Chem. C 126, 11426, 2022; Lukens et al., Chemical Science, 2023; and Itoh et al., Journal of Luminescence, 2009).", "r²SCAN+U can choose the wrong magnetic order, or give one to a crystal that really has none."], "caution": "The crystal's structure or ground state is in some doubt; see the notes after the results.", "structure": {"cell": {"a": 6.673, "b": 8.87, "c": 7.048, "beta": 92.88}, "sites": [["Na", "2i", 0, 0.2509, 0], ["U", "1g", 0.5, 0, 0.5], ["Pu", "1h", 0.5, 0.5, 0.5], ["Br", "2m", 0.238, 0, 0.1634], ["Br", "2n", 0.2356, 0.5, 0.1724], ["Br", "4o", 0.2704, 0.2519, 0.6584]], "relaxed_in": "r²SCAN+U (U = 1 eV on uranium and 1 eV on Pu)", "starting_structure": "a calculated one from the Alexandria database"}, "values": {"mean_charges_e": {"Na": 0.89, "U": 2.05, "Pu": 1.96, "Br": -0.72}, "charges_of_unlike_sites_e": {"Br1": -0.75, "Br2": -0.74, "Br3": -0.7}, "mean_basin_volumes_Å3": {"Na": 10.1, "U": 23.2, "Pu": 21.8, "Br": 43.1}}, "ground_state": {"method": "r²SCAN+U", "program": "our DFT code", "energy_above_hull_meV_per_atom": 39, "magnetic_order": "ferromagnetic", "kind_of_order_is_decided_in_this_method": false}, "notes_on_the_results": {"notes": ["The remaining notes are on the crystal's structure and ground state.", "The magnetic order is undecided, since the lowest states are too close to rank with confidence."]}, "run_times": {"this_property": ["Our DFT code, r²SCAN+U single point with Bader charges (12 atoms, 96 k-points, spin-polarised): 3.1 min on 16 vCPUs (Intel Xeon)."]}}